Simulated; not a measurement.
{"formula": "VFe5Si4", "space_group": "P4/mmm", "property": "electric field gradients and quadrupole couplings", "method": {"name": "r²SCAN", "program": "dft", "known_error": "In our tests on 74 crystals, none a known magnet or with a U, 83 quadrupole couplings lay typically 10% from the measured ones, but small ones can be far off, and in four salts with nearly degenerate d orbitals Fe's Mössbauer splittings were mostly 1.6 to 3 times too large."}, "notes": ["The gradients are for atoms at rest. Vzz is the tensor's principal value of largest size. A coupling is the size of eQVzz/h, for the isotope's tabulated quadrupole moment Q (Stone, IAEA, INDC(NDS)-0833, 2021). A site's number counts its element's sites in the structure's order.", "The remaining notes are on the crystal's structure and ground state.", "r²SCAN puts the magnetic metals Cr, Fe and Co too low in energy beside many of their compounds, so one that has been made can seem unstable, most of all where that element is among its competing phases.", "r²SCAN can give a metal moments that are too large, or that the real one lacks, and can choose the wrong order."], "caution": "Some of these results are doubtful; see the notes after them.", "structure": {"cell": {"a": 2.735, "c": 13.994}, "sites": [["V", "1a", 0, 0, 0], ["Fe", "1d", 0.5, 0.5, 0.5], ["Fe", "2h", 0.5, 0.5, 0.1111], ["Fe", "2h", 0.5, 0.5, 0.3067], ["Si", "2g", 0, 0, 0.2063], ["Si", "2g", 0, 0, 0.4024]], "relaxed_in": "r²SCAN", "starting_structure": "a calculated one from the Alexandria database"}, "values": {"sites": {"V": {"Vzz_1e21_V_per_m2": 3.17, "asymmetry": 0.04, "Vzz_axis": "along c", "isotope": "51V", "quadrupole_coupling_size_MHz": 3.98, "highest_NQR_line_MHz": 0.853}, "Fe1": {"Vzz_1e21_V_per_m2": -0.76, "asymmetry": 0.0}, "Fe2": {"Vzz_1e21_V_per_m2": -0.83, "asymmetry": 0.0}, "Fe3": {"Vzz_1e21_V_per_m2": -1.09, "asymmetry": 0.0}, "Si1": {"Vzz_1e21_V_per_m2": -0.9, "asymmetry": 0.31}, "Si2": {"Vzz_1e21_V_per_m2": 0.03}}}, "ground_state": {"method": "r²SCAN", "program": "dft", "energy_above_hull_meV_per_atom": 79, "magnetic_order": "ferrimagnetic"}, "notes_on_the_results": {"notes": ["By Löwdin's projections, V's d orbitals hold 3.94 electrons, and dxy + dx²−y² − (dxz + dyz)/2 − dz² is +0.14, with z along the axis of Vzz. These counts move charge from anions to cations, so they compare only between sites with like neighbours, and to about 0.03 electron. A positive imbalance makes Vzz more positive, but uneven p orbitals, which aren't counted, often outweigh it.", "At Fe1, Fe2, Fe3, Si1 and Si2, a coarser mesh of k-points may change the gradient by up to a quarter, or by 0.04 × 10²¹ V/m² where it is small.", "At Si2 the asymmetry comes out as 0.59. Only Vzz is given as a value, and it shows only that the gradient is near zero, since in a metal so small a one may be mostly the k-mesh's noise.", "The gradients are those of the magnetic state, whose order, uneven filling of the orbitals or slight distortion can give a site a gradient or an asymmetry that the structure's symmetry forbids. Where it makes a site's atoms differ, the largest is given. Vzz runs from −0.76 to −0.63 at Fe1, from −0.83 to −0.76 at Fe2 and from −1.09 to −0.78 at Fe3. An NQR line leaves out the hyperfine field of that order, which would split it.", "The remaining notes are on the crystal's structure and ground state.", "In its magnetic order, a distortion shifts atoms by up to 0.01 Å, which is averaged out in the structure that is given."]}, "run_times": {"this_property": ["r²SCAN single point with electric field gradients, 2 runs (20 atoms, spin-polarised): 1.7 min (486 k-points) and 2.0 min (864 k-points) on 16 vCPUs (AMD EPYC).", "r²SCAN single point (20 atoms, 486 k-points, spin-polarised): 99 s on 16 vCPUs (AMD EPYC).", "Together these used 85 vCPU-minutes."]}}